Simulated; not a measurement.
{"formula": "Pd2MnAl", "space_group": "P4/mmm", "property": "orbital make-up of the electronic states", "method": {"name": "r²SCAN, with Löwdin's projections of the states", "program": "our DFT code", "known_error": "In our tests on 61 crystals, our DFT code and VASP agreed within 0.05 eV on a centre and 1 point on a share nine times in ten, but another choice of orbitals often changes a share by 10 to 60% of itself, and typically moves a centre by 0.1 eV, or by 0.3 for an early metal's d and 0.7 for a metal's p."}, "notes": ["Our DFT code projects the states on free atoms' orbitals, made orthogonal by Löwdin's method, and our own script averages over energy, so counts and shares are approximate.", "A shell's centre is the mean energy of the middle 80% of its filled states, over all its element's atoms, and its marks are the means around their 10% and 90% points. Its count includes its share of the bonds, so a formally empty shell has one too.", "Energies are from the Fermi level, and states are counted down to −12 eV, or −17 for Al 3p. A shell may have gaps between its marks, so its centre is a mean and needn't be a level. Weight in a distant band can pull a mark far out, and the centre too.", "Densities of states are of both spins, and are converged to about 5%, except beside narrow peaks and in dips. Those at the Fermi level are averaged over about 0.1 eV, so beside a steep edge they take in its tail.", "The rest of the states lies in shells that aren't named, such as most elements' outer s, or in no orbital, as between the atoms. Most metals' empty p shells aren't projected on, so their neighbours' counts and shares take in part of that weight.", "The remaining notes are on the crystal's structure and ground state.", "r²SCAN can give a metal moments that are too large, or that the real one lacks, and can choose the wrong order."], "structure": {"cell": {"a": 2.89, "c": 6.944}, "sites": [["Pd", "2g", 0, 0, 0.2679], ["Mn", "1c", 0.5, 0.5, 0], ["Al", "1d", 0.5, 0.5, 0.5]], "relaxed_in": "r²SCAN", "starting_structure": "a calculated one from the Alexandria database"}, "values": {"filled_shells": {"Pd 4d": {"electrons_per_atom": 9.4, "centre_eV": -3.93, "lower_mark_eV": -5.7, "upper_mark_eV": -2.3}, "Mn 3d": {"electrons_per_atom": 5.4, "centre_eV": -3.64, "lower_mark_eV": -5.2, "upper_mark_eV": -1.9}, "Al 3p": {"electrons_per_atom": 2.3, "centre_eV": -4.26, "lower_mark_eV": -7.8, "upper_mark_eV": -0.7}}, "states_at_the_fermi_level_per_eV_per_atom": 0.25, "mean_states_per_eV_per_atom_in_ranges_from_the_fermi_level": {"−1.5 to 0 eV": 0.31, "−0.3 to 0 eV": 0.26, "0 to 0.3 eV": 0.33, "0 to 1.5 eV": 0.54}, "shares_at_the_fermi_level_percent": {"Pd 4d": 31, "Al 3p": 30, "Mn 3d": 16, "the rest": 22}, "states_at_the_fermi_level_per_eV_per_atom_of_its_element": {"Pd 4d": 0.15, "Mn 3d": 0.16, "Al 3p": 0.3}}, "ground_state": {"method": "r²SCAN", "program": "our DFT code", "energy_above_hull_meV_per_atom": 5, "magnetic_order": "antiferromagnetic"}, "notes_on_the_results": {"notes": ["Within 1.5 eV of the Fermi level the density of states, per eV and atom and averaged over about 0.1 eV, is highest (0.96) at +1.45 eV. Within 1.5 eV of the Fermi level it is lowest (0.25) at the Fermi level."]}, "run_times": {"this_property": ["Our DFT code, r²SCAN single point with density of states (8 atoms, 9×9×9 k-mesh, 17×17×17 k-mesh for the density of states, spin-polarised): 16 s on 16 vCPUs (AMD EPYC)."]}}